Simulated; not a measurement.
{"formula": "Ag2InGaO4", "space_group": "P-3m1", "property": "point defect", "of": {"defect": "O vacancy", "site": ["O", "2d", "1/3", "2/3", 0.4242]}, "method": {"name": "DD-RSH-CAM supercell at one k-point, with the atoms held where r²SCAN left them after a search in PBEsol, and corrected for its size", "program": "VASP 6.6.1, with our DFT code for the band gap and the permittivities, and pydefect 0.10.1 for the correction", "known_error": "Seven anion vacancies' levels were 0.2 eV from measured ones on average."}, "notes": ["In our tests on nine oxides of Zn, Cd or main-group metals, DD-RSH-CAM's gap was always wider than the measured one, by 0.7 eV on average. So this gap may be too wide, and levels may lie nearer one edge or both than is given.", "The remaining notes are on the crystal's structure and ground state.", "r²SCAN puts Cu's and Ag's filled d levels too high, so such a compound's gap is typically 0.8 to 1.5 eV too narrow, and can close."], "caution": "Some of these results are doubtful; see the notes after them.", "structure": {"cell": {"a": 3.129, "c": 12.581}, "sites": [["Ag", "2d", "1/3", "2/3", 0.2575], ["In", "1a", 0, 0, 0], ["Ga", "1b", 0, 0, 0.5], ["O", "2d", "1/3", "2/3", 0.0915], ["O", "2d", "1/3", "2/3", 0.4242]], "relaxed_in": "r²SCAN", "starting_structure": "a calculated one from the Open Quantum Materials Database"}, "values": {"host_band_gap_eV": 2.41, "stable_charges": [2, 1, 0], "further_charges_may_be_stable": true, "transition_levels": [{"charges": "+2/+1", "above_valence_band_eV": 1.32, "below_conduction_band_eV": 1.1}, {"charges": "+1/0", "above_valence_band_eV": 1.88, "below_conduction_band_eV": 0.53}]}, "ground_state": {"method": "r²SCAN", "program": "our DFT code", "energy_above_hull_meV_per_atom": 49, "magnetic_order": "none"}, "notes_on_the_results": {"notes": ["Charges from +2 to 0 were calculated, in a supercell of 96 atoms whose images lie 10.8 Å apart. There, at one mean-value k-point, away from Γ, VASP relaxed eight defect structures with PBEsol, and then, with r²SCAN, the best at each charge that the defect held. A relaxation stops, often at its first step in the second functional, once it is predicted to gain under 4 meV more in the first or 8 meV in the second, and that gain is counted. One that runs out of steps may have up to 50 meV left. The size correction (after Kumagai and Oba) uses a static permittivity of 7.8 to 11.2 by axis. Of two sites it is on the one that is lowest at a charge of +2, by 0.27 eV in PBEsol. Its other charges were started only there, and on another site its levels may differ.", "VASP then ran DD-RSH-CAM on three of the defect's structures and on the perfect cell, with the atoms held. Those are the states that were stable in r²SCAN or might become so, and the hybrid hasn't tested any other charge. The valence-band top is the perfect cell's highest level, moved by r²SCAN's step from its k-point to the true top, and the gap of 2.4 eV is DD-RSH-CAM's by our DFT code. DD-RSH-CAM's share of exact exchange falls from 100% at short range to 19% at long range, which is the inverse of the crystal's electronic permittivity, and is half way between at 0.3 Å.", "As the Fermi level rises through the gap, the defect's charge goes from +2 to +1, then 0. (+2/+1) lies 1.32 eV above the valence-band top and 1.10 eV below the conduction-band bottom. (+1/0) lies 1.88 eV above the valence-band top and 0.53 eV below the conduction-band bottom. No negative state was found to be stable in the gap.", "Counting from the valence-band top, the study from r²SCAN's energies, in HSE06's gap of 1.8 eV, has (+2/+1) at 0.88 eV; (+1/0) at 1.27 eV. That puts (+2/+1) 0.87 eV and (+1/0) 0.48 eV below HSE06's conduction-band bottom. Not all of that study's levels are settled.", "At a charge of +2, its 3 nearest Ga (at first 2.04 Å away) move about 0.25 Å outwards, and its nearest Ag (at first 2.10 Å away) moves by under 0.05 Å on average. At a charge of +1, with one unpaired electron, its 3 nearest Ga (at first 2.04 Å away) move about 0.2 Å outwards, and its nearest Ag (at first 2.10 Å away) moves about 0.15 Å inwards. At a charge of 0, its 3 nearest Ga (at first 2.04 Å away) move about 0.1 Å outwards, and its nearest Ag (at first 2.10 Å away) moves about 0.35 Å inwards.", "No run was made at a negative charge, since the search stops where PBEsol shows no level of the defect's own for more electrons, so such a state isn't ruled out."]}, "run_times": {"this_property": ["Our DFT code, r²SCAN DFPT permittivity and Born charges with their ground state (8 atoms, 225 k-points, further k-points of its own for the field's response): 25 s on 16 vCPUs (Intel Xeon).", "Our DFT code, RPA@r²SCAN dielectric matrix at one q-point with its ground state (8 atoms, 9 k-points, 957 empty bands, 150 eV screening cutoff): 11 s on 16 vCPUs (AMD EPYC).", "Our DFT code, DD-RSH-CAM single point (8 atoms, 225 k-points): 40 s on 16 vCPUs (AMD EPYC).", "Our DFT code, DD-RSH-CAM's screened stand-in single point with band energies (8 atoms, 225 k-points, bands at 2 k-points): 57 s on 16 vCPUs (AMD EPYC).", "Our DFT code, r²SCAN single point (8 atoms, 144 k-points): 5 s on 4 vCPUs (Intel Xeon 6975P-C).", "Our DFT code, HSE06 single point with band energies (8 atoms, 225 k-points, bands at 2 k-points): 49 s on 16 vCPUs (AMD EPYC).", "Our DFT code, r²SCAN single point with band energies (8 atoms, 225 k-points, bands at 4 k-points): 5 s on 4 vCPUs (Intel Xeon).", "Our DFT code, r²SCAN DFPT Γ-point phonons, permittivity and Born charges with their ground state (8 atoms, 225 k-points, further k-points of its own for the field's response): 2.6 min on 4 vCPUs (Intel Xeon Platinum 8488C).", "pydefect, finite-size charge corrections, 9 runs: 2 to 3 s each on 4 vCPUs (AMD EPYC), summing to 25 s.", "Its runs, timed or not, include those on the perfect crystal, and the semilocal search for the defect's structures."]}}